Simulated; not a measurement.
{"property": "hyperfine couplings of a paramagnetic defect, as ESR and ENDOR would see them", "host": "bulk hexagonal BN", "formula": "BN", "defect": "C on a site of B next to an interstitial H", "symbol": "C_B–H_i", "charge": 1, "spin_S": "1/2", "method": "Every coupling is calculated by DFT, and not measured, in the plane-wave PAW program VASP 6.6.1 (a patched build), with the tensors as in Szász, Hornos, Marsman and Gali (Phys. Rev. B 88, 075202). Each is under its method's name: the screened hybrid HSE06; DD-PBE0, an unscreened hybrid with a share of 1/ε∞ = 0.262 of exact exchange (with ε∞ from r²SCAN in our DFT code); the meta-GGA r²SCAN; or the GGA PBEsol. With less exact exchange a trapped carrier tends to spread further. The cell has 168 sites, on the measured lattice (Wyckoff, Crystal Structures, volume 1, 1963), with the Γ point alone, a cutoff of 400 eV and the PAW files B, C, H and N. The starting structure and the spin came from an earlier search over sites, shapes and spins, in r²SCAN and HSE06 in our DFT code. HSE06 relaxed it at that spin, aiming at forces under 0.05 eV/Å. Each method was then made self-consistent at that one structure and spin, from HSE06's orbitals. The contact term includes VASP's perturbative term for the core's polarisation at B, C and N, which VASP finds with a GGA's potential in every method. The calculation is scalar-relativistic, with no spin–orbit coupling, and so has no g shift and no orbital term. It has no vibrations either. Nuclear spins, moments and abundances are from EasySpin's table, after Stone (IAEA INDC(NDS)-0658 and 0650).", "lab_check": "For nuclei other than transition-metal guests' own, the method passed its check against 73 measured couplings of 45 centres: HSE06's median error in a coupling's size was 7%, with 65 within 30%. DD-PBE0's was 7%, r²SCAN's 10% and PBEsol's 19%. HSE06's median error in 16 measured quadrupole couplings' sizes was 8%, and 58 of 71 centres had the point group of their source's model. Signs weren't checked, and many of the measured values were read from abstracts or from others' tables. Another 8 measured centres have no finished calculation.", "known_error": "In tests in HSE06 on a few centres, the largest coupling of the atom with the most spin changed by up to 7% in a cell twice as large (5 centres, in SiC, AlN, Si₃N₄ and HfO₂), by up to 3% with a higher cutoff and finer grids (9 centres), and by under 1% when relaxed further (10). In the first two of those tests, weaker couplings changed by up to 11% and 6%. All of those were at the Γ point. For five more centres in smaller cells of InGaZnO₄, In₂O₃ and ZnO, three of them at a mean-value point, the higher cutoff and finer grids changed none by over 4%. In narrower gaps the spin reaches further, and the errors are larger: for Se⁺ in Si, in PBEsol, 512 sites on a mesh changed the nearest Si's coupling by about 20%, and a weaker one by over a factor of two. Each PAW file was tested on a few small radicals or free ions, against all-electron X2C in PySCF in the same functional, with the coupling's operator by our own code. Each isotope below has VASP's error in a for the worst test with s-like spin, and for the worst with pure p or d spin, whose a comes from polarisation alone, where there was such a test. Those errors are percentages of the all-electron HSE06 value, and a positive one lies on the side away from zero. With p or d spin, much of r²SCAN's and PBEsol's difference from HSE06 in a is this error in the core's treatment, so b and the atoms' spins compare the functionals more fairly. The field gradients weren't tested in that way. Quadrupole couplings of B, Zn, Ga, Ge and In may be somewhat off. Searching 61 defects again, with three times the random moves, found a lower state at 7 of their 183 stable charges (4%).", "definitions": "Couplings are for H = S·A·I, with the state's whole spin S, and include the sign of the isotope's magnetic moment. The isotropic part a is the contact term. The axial part b is half of the dipolar principal value of largest size, so an axial tensor has a + 2b along its axis and a − b across it. At g = 2, 28.0 MHz splits a line by 1 mT. Vzz is the electric field gradient's principal value of largest size, and η is |Vxx − Vyy|/|Vzz|. In the methods other than HSE06, b and Vzz are from the principal values whose axes lie nearest to HSE06's. An atom's spin is the net spin, in electrons, of all the space that is nearer to it than to any other atom, so a vacancy's is shared among its neighbours. The parts by angular momentum are those within its PAW sphere, which misses much of a diffuse orbital and can take in some of a neighbour's. Places are in Å from the defect's middle. They and the axes are in the Cartesian frame of the primitive cell below. A small v is a vacancy.", "notes": ["In the search this charge was never the lowest, at any Fermi level in the gap, so it would be seen only out of equilibrium, as after light or irradiation."], "structure_in_HSE06": {"in_words": "One H lies between the sites, with 1 C at 1.20 Å and 4 N at 1.79 to 2.03 Å. One C lies on a 3-fold site of B, with 1 H at 1.20 Å and 3 N at 1.43 Å. Those two atoms are 1.20 Å apart.", "atoms_as_element_x_y_z_spin": ["H 0.00 0.00 -0.60 0.17", "C 0.00 0.00 0.60 0.05", "N -1.22 0.70 0.86 0.16", "N 1.22 0.70 0.86 0.16", "N 0.00 -1.41 0.86 0.16", "N 0.00 0.01 -2.39 0.11"]}, "spin_on_all_atoms_by_element": {"HSE06": {"B": 0.01, "C": 0.05, "H": 0.17, "N": 0.77}, "DD-PBE0": {"B": 0.01, "C": 0.05, "H": 0.18, "N": 0.77}, "r²SCAN": {"B": 0.01, "C": 0.04, "H": 0.16, "N": 0.78}, "PBEsol": {"B": 0.06, "C": 0.05, "H": 0.15, "N": 0.74}}, "isotopes": {"¹H": {"I": "1/2", "γ/2π_MHz/T": 42.577, "natural_abundance_percent": 99.9885, "tests_on_radicals": {"with s-like spin": {"all_electron_a_in_HSE06_MHz": 1440, "VASP's_error_percent": {"HSE06": 0, "r²SCAN": 1, "PBEsol": 0}}}}, "¹³C": {"I": "1/2", "γ/2π_MHz/T": 10.708, "natural_abundance_percent": 1.07, "tests_on_radicals": {"with s-like spin": {"all_electron_a_in_HSE06_MHz": 288, "VASP's_error_percent": {"HSE06": 1, "r²SCAN": 9, "PBEsol": 5}}, "with pure p spin": {"all_electron_a_in_HSE06_MHz": 83.2, "VASP's_error_percent": {"HSE06": 5, "r²SCAN": 40, "PBEsol": 19}}, "VASP's_error_in_b_in_HSE06_percent": 3}}, "¹⁴N": {"I": "1", "γ/2π_MHz/T": 3.078, "Q_barn": 0.02044, "natural_abundance_percent": 99.632, "tests_on_radicals": {"with s-like spin": {"all_electron_a_in_HSE06_MHz": 127, "VASP's_error_percent": {"HSE06": 2, "r²SCAN": 13, "PBEsol": 5}}, "with pure p spin": {"all_electron_a_in_HSE06_MHz": 26.2, "VASP's_error_percent": {"HSE06": 6, "r²SCAN": 67, "PBEsol": 22}}, "VASP's_error_in_b_in_HSE06_percent": 3}}, "¹¹B": {"I": "3/2", "γ/2π_MHz/T": 13.663, "Q_barn": 0.04059, "natural_abundance_percent": 80.1, "tests_on_radicals": {"with s-like spin": {"all_electron_a_in_HSE06_MHz": 375, "VASP's_error_percent": {"HSE06": 1, "r²SCAN": 2, "PBEsol": 4}}, "with pure p spin": {"all_electron_a_in_HSE06_MHz": -22.0, "VASP's_error_percent": {"HSE06": 99, "r²SCAN": -81, "PBEsol": 5}}, "VASP's_error_in_b_in_HSE06_percent": 2}}}, "about_the_shells": "No symmetry was imposed on the runs. The approximate point group has those of the crystal's operations that keep the nearby atoms within 0.07 Å (0.2 Å in a flexible network, if its bonds match), and the main spins and their couplings within 15%, in HSE06 or on a mesh if one was run. Spins and tensors are averaged over it, since the supercell and its k-point often have less symmetry than the defect. Where they split like nuclei by more than that, the group found is too low. A shell is the nuclei of one element that lie about as far from the defect's middle and whose principal values match within about 5% of the largest, by symmetry or by chance. Its values are their mean, and its place, neighbours and axis are those of one of them. Only the defect's own atoms, those with the most spin and the most strongly coupled are given, and none that lies nearly as close to the defect's image in the next cell. The values are for one frozen structure, whose spin can be gathered on fewer atoms than ESR finds. A real centre that hops or tunnels between like distortions shows their average, and one on another of the host's sites may differ.", "approximate_point_group": "C3v", "shells": [{"nucleus": "¹H", "count": 1, "role": "the defect's own and the one with the most spin in HSE06", "place_Å": "0.00 0.00 -0.60", "neighbours": "1 C at 1.20 Å", "spin_on_each_atom": {"HSE06": 0.174, "DD-PBE0": 0.176, "r²SCAN": 0.161, "PBEsol": 0.149}, "spin_in_its_sphere_in_HSE06": {"s": 0.121, "p": 0.007}, "isotropic_a_MHz": {"HSE06": 474, "DD-PBE0": 480, "r²SCAN": 450, "PBEsol": 383}, "axial_b_MHz": {"HSE06": 16.4, "DD-PBE0": 16.6, "r²SCAN": 15.0, "PBEsol": 13.7}, "principal_values_in_HSE06_MHz": [507, 458, 458], "axis_of_b_in_HSE06": "0.00 0.00 1.00"}, {"nucleus": "¹³C", "count": 1, "role": "the defect's own", "place_Å": "0.00 0.00 0.60", "from_the_nearest_atom_with_the_most_spin_Å": 1.2, "neighbours": "1 H at 1.20 Å and 3 N at 1.43 Å", "spin_on_each_atom": {"HSE06": 0.047, "DD-PBE0": 0.047, "r²SCAN": 0.041, "PBEsol": 0.048}, "spin_in_its_sphere_in_HSE06": {"s": 0.001, "p": 0.056}, "isotropic_a_MHz": {"HSE06": -4.93, "DD-PBE0": -5.21, "PBEsol": 3.65}, "core's_part_of_a_in_HSE06_MHz": -12.9, "axial_b_MHz": {"HSE06": 15.1, "DD-PBE0": 15.3, "r²SCAN": 13.8, "PBEsol": 12.7}, "principal_values_in_HSE06_MHz": [25.2, -20.0, -20.0], "axis_of_b_in_HSE06": "0.00 0.00 1.00"}, {"nucleus": "¹⁴N", "count": 3, "place_Å": "0.00 -1.41 0.86", "from_the_nearest_atom_with_the_most_spin_Å": 2.03, "neighbours": "1 C at 1.43 Å and 2 B at 1.47 Å", "spin_on_each_atom": {"HSE06": 0.157, "DD-PBE0": 0.158, "r²SCAN": 0.15, "PBEsol": 0.136}, "spin_in_its_sphere_in_HSE06": {"s": 0.006, "p": 0.111}, "isotropic_a_MHz": {"HSE06": 10.8, "DD-PBE0": 10.9, "r²SCAN": 13.5, "PBEsol": 7.27}, "core's_part_of_a_in_HSE06_MHz": -8.7, "axial_b_MHz": {"HSE06": 8.82, "DD-PBE0": 8.89, "r²SCAN": 8.41, "PBEsol": 7.33}, "principal_values_in_HSE06_MHz": [28.5, 2.15, 1.86], "axis_of_b_in_HSE06": "0.00 -0.20 0.98", "quadrupole_coupling_eQVzz/h_MHz": {"HSE06": 2.65, "DD-PBE0": 2.66, "r²SCAN": 2.64, "PBEsol": 2.45}, "η_in_HSE06": 0.18}, {"nucleus": "¹⁴N", "count": 1, "place_Å": "0.00 0.01 -2.39", "from_the_nearest_atom_with_the_most_spin_Å": 1.79, "neighbours": "3 B at 1.47 Å", "spin_on_each_atom": {"HSE06": 0.107, "DD-PBE0": 0.107, "r²SCAN": 0.113, "PBEsol": 0.095}, "spin_in_its_sphere_in_HSE06": {"s": 0.006, "p": 0.075}, "isotropic_a_MHz": {"HSE06": 13.0, "DD-PBE0": 13.1, "r²SCAN": 15.9, "PBEsol": 9.91}, "core's_part_of_a_in_HSE06_MHz": -5.66, "axial_b_MHz": {"HSE06": 5.96, "DD-PBE0": 5.96, "r²SCAN": 6.27, "PBEsol": 5.14}, "principal_values_in_HSE06_MHz": [24.9, 7.0, 7.0], "axis_of_b_in_HSE06": "0.00 0.00 1.00", "quadrupole_coupling_eQVzz/h_MHz": {"HSE06": 0.81, "DD-PBE0": 0.8, "r²SCAN": 0.92, "PBEsol": 0.95}, "η_in_HSE06": 0.0}, {"nucleus": "¹¹B", "count": 6, "place_Å": "-1.26 -2.16 0.87", "from_the_nearest_atom_with_the_most_spin_Å": 2.9, "neighbours": "3 N at 1.43 to 1.47 Å", "spin_on_each_atom": {"HSE06": -0.001, "DD-PBE0": -0.001, "r²SCAN": -0.001, "PBEsol": 0.003}, "spin_in_its_sphere_in_HSE06": {"s": -0.001, "p": -0.005}, "isotropic_a_MHz": {"HSE06": -6.27, "DD-PBE0": -6.33, "r²SCAN": -6.91, "PBEsol": -4.5}, "core's_part_of_a_in_HSE06_MHz": 0.79, "axial_b_MHz": {"HSE06": 1.01, "DD-PBE0": 1.01, "r²SCAN": 0.9, "PBEsol": 0.79}, "principal_values_in_HSE06_MHz": [-7.77, -6.78, -4.26], "axis_of_b_in_HSE06": "0.82 0.58 0.02", "quadrupole_coupling_eQVzz/h_MHz": {"HSE06": 3.56, "DD-PBE0": 3.58, "r²SCAN": 3.59, "PBEsol": 3.28}, "η_in_HSE06": 0.25}, {"nucleus": "¹⁴N", "count": 3, "place_Å": "-2.50 -1.45 0.85", "from_the_nearest_atom_with_the_most_spin_Å": 3.23, "neighbours": "3 B at 1.43 to 1.46 Å", "spin_on_each_atom": {"HSE06": 0.033, "DD-PBE0": 0.033, "r²SCAN": 0.034, "PBEsol": 0.034}, "spin_in_its_sphere_in_HSE06": {"s": 0.001, "p": 0.024}, "isotropic_a_MHz": {"HSE06": 1.38, "DD-PBE0": 1.38, "r²SCAN": 2.02, "PBEsol": 0.67}, "core's_part_of_a_in_HSE06_MHz": -1.8, "axial_b_MHz": {"HSE06": 1.72, "DD-PBE0": 1.7, "r²SCAN": 1.72, "PBEsol": 1.73}, "principal_values_in_HSE06_MHz": [4.81, -0.47, -0.22], "axis_of_b_in_HSE06": "0.00 0.00 1.00", "quadrupole_coupling_eQVzz/h_MHz": {"HSE06": -0.09, "DD-PBE0": -0.08, "r²SCAN": -0.13, "PBEsol": -0.21}}, {"nucleus": "¹¹B", "count": 3, "place_Å": "0.00 -1.45 -2.47", "from_the_nearest_atom_with_the_most_spin_Å": 2.37, "neighbours": "3 N at 1.44 to 1.47 Å", "spin_on_each_atom": {"HSE06": 0.003, "DD-PBE0": 0.003, "r²SCAN": 0.003, "PBEsol": 0.004}, "isotropic_a_MHz": {"HSE06": -2.79, "DD-PBE0": -2.8, "r²SCAN": -3.23, "PBEsol": -2.12}, "core's_part_of_a_in_HSE06_MHz": -0.09, "axial_b_MHz": {"HSE06": 0.75, "DD-PBE0": 0.76, "r²SCAN": 0.73, "PBEsol": 0.68}, "principal_values_in_HSE06_MHz": [-4.11, -2.98, -1.29], "axis_of_b_in_HSE06": "0.00 0.70 0.71", "quadrupole_coupling_eQVzz/h_MHz": {"HSE06": 3.69, "DD-PBE0": 3.72, "r²SCAN": 3.73, "PBEsol": 3.42}, "η_in_HSE06": 0.18}, {"nucleus": "¹¹B", "count": 3, "place_Å": "0.00 4.35 0.87", "from_the_nearest_atom_with_the_most_spin_Å": 4.59, "neighbours": "3 N at 1.44 to 1.46 Å", "spin_on_each_atom": {"HSE06": 0.0, "DD-PBE0": 0.0, "r²SCAN": 0.0, "PBEsol": 0.001}, "spin_in_its_sphere_in_HSE06": {"p": -0.001}, "isotropic_a_MHz": {"HSE06": -1.5, "DD-PBE0": -1.5, "r²SCAN": -1.75, "PBEsol": -1.3}, "core's_part_of_a_in_HSE06_MHz": 0.18, "axial_b_MHz": {"HSE06": 0.36, "DD-PBE0": 0.36, "r²SCAN": 0.35, "PBEsol": 0.34}, "principal_values_in_HSE06_MHz": [-1.9, -1.83, -0.77], "axis_of_b_in_HSE06": "0.00 1.00 0.07", "quadrupole_coupling_eQVzz/h_MHz": {"HSE06": 3.7, "DD-PBE0": 3.73, "r²SCAN": 3.73, "PBEsol": 3.43}, "η_in_HSE06": 0.12}], "agreement_between_methods": {"about": "Each is against HSE06. The overlap is 1 − Σ|s − s′|/Σ(|s| + |s′|) over all atoms, and is 1 where their spins are the same. The counts and the mean are over the shells above that have a principal value of 5 MHz or more in HSE06, and the mean is of the changes' sizes, in the principal value whose axis lies nearest to that of HSE06's largest. DD-PBE0 has nearly HSE06's share of exact exchange in this host, so their agreement is little test.", "DD-PBE0": {"overlap_of_the_atoms'_spins": 0.99, "shells_with_the_same_sign_of_a": "5 of 5", "same_strongest_shell": true, "mean_change_in_the_largest_principal_value_percent": 1}, "r²SCAN": {"overlap_of_the_atoms'_spins": 0.96, "shells_with_the_same_sign_of_a": "4 of 5", "same_strongest_shell": true, "mean_change_in_the_largest_principal_value_percent": 11}, "PBEsol": {"overlap_of_the_atoms'_spins": 0.9, "shells_with_the_same_sign_of_a": "4 of 5", "same_strongest_shell": true, "mean_change_in_the_largest_principal_value_percent": 21}}, "host_crystal": {"space_group": "P6_3/mmc", "primitive_cell_Å": ["2.5040 0.0000 0.0000", "-1.2520 2.1685 0.0000", "0.0000 0.0000 6.6610"], "supercell_matrix": [[-2, 3, -1], [-2, 3, 1], [5, 3, -1]], "nearest_image_Å": 12.8}, "run_times": ["a rough start in PBEsol or PBEsol+U, an HSE06 relaxation, and the couplings in HSE06 and then in the three other methods, in VASP (169 atoms): 1,659 s on 16 vCPUs (AMD EPYC)."]}